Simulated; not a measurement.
{"formula": "Na2AgNpS4", "space_group": "P2/m", "property": "magnetic ground state among collinear orders", "method": {"name": "r²SCAN", "program": "dft", "known_error": "On compounds of Ce, Yb and the actinides in our tests, it told rightly whether a magnet has a net moment or is an antiferromagnet in 29 of 41, and gave moments to 30 of 43 that have no magnetic order."}, "notes": ["The moments are spins alone, and a site's is that within a sphere whose radius is about 0.4 of its atom's shortest bond.", "A label such as S1 counts that element's sites, in the structure's order.", "The values with spin–orbit coupling rest on a further run, with no atom moved and the spins started along c. All the others leave it out. A small change in an actinide's spin doesn't show that the coupling matters little.", "A partly filled 5f shell has several states in r²SCAN, and a calculation can end in one that is up to 0.1 eV per atom above the lowest, with another gap and another ranking of the magnetic orders.", "The moments on neptunium are the spins alone, without the orbital moment, which opposes the spin and is usually as large or larger. The real moments on neptunium, and their order, may be quite different, or they may vanish.", "r²SCAN puts the filled 5f levels of neptunium too high and the empty ones too low, which can close a gap.", "r²SCAN can give a metal moments that are too large, or that the real one lacks, and can choose the wrong order."], "caution": "Some of these results are doubtful; see the notes after them.", "values": {"magnetic_order": "antiferromagnetic", "kind_of_order_is_decided_in_this_method": false, "net_moment_μB_per_formula_unit": 0.0, "site_moments_μB": {"Ag": [0.2, -0.2], "Np": [2.83, -2.83], "S1": [0.2, -0.2], "S2": [0.16, -0.16]}, "with_spin_orbit": {"sizes_of_spin_moments_μB": {"Ag": 0.2, "Np": 2.66, "S": 0.17}}, "without_it_on_the_same_k_points": {"sizes_of_spin_moments_μB": {"Ag": 0.2, "Np": 2.83, "S": 0.18}}, "list_of_orders": [{"order": "the ground state's order (spins opposed in none of the Np–Np pairs at 4.01 Å, none at 6.44 Å and all at 7.04 Å)", "energy_meV_per_magnetic_atom": -3.4}, {"order": "spins opposed in none of the Np–Np pairs at 4.01 Å, none at 6.44 Å and half at 7.04 Å", "energy_meV_per_magnetic_atom": -1.1}, {"order": "parallel spins", "energy_meV_per_magnetic_atom": 0}, {"order": "spins opposed in none of the Np–Np pairs at 4.01 Å, all at 6.44 Å and none at 7.04 Å", "energy_meV_per_magnetic_atom": 67}, {"order": "spins opposed in all of the Np–Np pairs at 4.01 Å, all at 6.44 Å and none at 7.04 Å", "energy_meV_per_magnetic_atom": 197}]}, "structure": {"cell": {"a": 6.443, "b": 4.013, "c": 7.041, "beta": 107.75}, "sites": [["Na", "1a", 0, 0, 0], ["Na", "1e", 0.5, 0.5, 0], ["Ag", "1f", 0, 0.5, 0.5], ["Np", "1g", 0.5, 0, 0.5], ["S", "2m", 0.253, 0, 0.7318], ["S", "2n", 0.2554, 0.5, 0.276]], "relaxed_in": "r²SCAN", "starting_structure": "a calculated one from the Alexandria database"}, "ground_state": {"method": "r²SCAN", "program": "dft", "energy_above_hull_meV_per_atom": 77}, "notes_on_the_results": {"notes": ["By their coarse meshes of k-points, the list's energies can be several meV off.", "The magnetic order is undecided, since the lowest states are too close to rank with confidence. One of them has a net moment of 2.0 μB per formula unit, and the values are for another. Spins are parallel out to 6.44 Å, and opposed in all of the Np–Np pairs at 7.04 Å and in none at 7.59 Å. The spins form alternating (001) layers, 6.7 Å apart.", "This is the lowest state found from ten collinear starts. The list's distances and energies, per Np, are from rougher runs with fewer k-points, on the structure relaxed from parallel spins. With the full k-points, and relaxed only where that promised a gain, this state lies 2.2 meV per Np below parallel spins. Relaxing this order promised next to no gain, so its structure is the one to which the parallel start relaxed. The list leaves out further states, from +70 up.", "The ground state's bands, in r²SCAN, touch or overlap only slightly, and that functional can close a real gap."]}}